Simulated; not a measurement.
{"formula": "Ca2ZnPN", "space_group": "P2_1/m", "property": "Seebeck coefficient against doping and temperature", "of": {"carriers": "electrons"}, "method": {"name": "Boltzmann equation at a constant relaxation time, on r²SCAN's bands with spin–orbit coupling", "program": "The DFT code and BoltzTraP2 26.3.1", "known_error": "In our only tests with gaps over 1 eV in r²SCAN, on three oxides and TiCoSb, whose gaps reach 2.2 eV, it fell short of all 14 measured coefficients, typically by a third."}, "notes": ["BoltzTraP2 interpolated the bands from 573 k-points that symmetry leaves distinct, and misses further points near the edges by about 1 meV.", "Each mass is that of one parabolic band with as many electrons and the same conductivity or Seebeck coefficient. Those are of the electrons alone, and count the undoped crystal's own among them.", "The values without an axis are for grains of all orientations side by side. In so low a symmetry the axes are the conductivity's principal ones, which are found anew at each doping and temperature.", "While one sign of carrier conducts, the coefficient depends on how the relaxation time changes with energy, and not on its length. The second set of values has scattering in proportion to the density of states, which in doped crystals missed measurements by more, nearly always falling short, and sometimes had the wrong sign.", "The highest power factor is sought among the dopings of 10¹⁷ to 10²¹ per cm³ that give the coefficient the carriers' own sign, and leave the Fermi level within 0.5 eV of the gap.", "Doping only moves the Fermi level in the static crystal's bands, which is crude at 10²¹ per cm³. Phonon drag and polarons are left out, and whether the crystal can be so doped or so heated isn't calculated.", "The remaining notes are on the crystal's structure and ground state.", "The gap in r²SCAN is typically 20 to 30% too narrow, by our tests."], "caution": "Some of these results are doubtful; see the notes after them.", "structure": {"cell": {"a": 6.582, "b": 3.768, "c": 7.902, "beta": 107.37}, "sites": [["Ca", "2e", 0.1739, 0.25, 0.3755], ["Ca", "2e", 0.194, 0.25, 0.9657], ["Zn", "2e", 0.5264, 0.25, 0.7457], ["P", "2e", 0.6902, 0.25, 0.3029], ["N", "2e", 0.8301, 0.25, 0.8271]], "relaxed_in": "r²SCAN", "starting_structure": "a calculated one from the Alexandria database"}, "values": {"net_doping_per_cm3": [1e+18, 1e+19, 1e+20, 1e+21], "seebeck_coefficient_microvolt_per_K": {"300 K": [-620, -422, -231, -81], "600 K": [-710, -512, -316, -135], "900 K": [-676, -557, -361, -170]}, "seebeck_coefficient_with_scattering_by_density_of_states_microvolt_per_K": {"300 K": [-552, -355, -169, -46], "600 K": [-652, -454, -260, -97], "900 K": [-270, -505, -315, -136]}, "seebeck_coefficient_by_axis_microvolt_per_K": {"best conducting": {"300 K": [-626, -429, -237, -89], "600 K": [-721, -523, -327, -145], "900 K": [-625, -567, -371, -180]}, "second": {"300 K": [-619, -422, -231, -79], "600 K": [-707, -509, -313, -128], "900 K": [-736, -552, -354, -162]}, "third": {"300 K": [-608, -410, -218, -64], "600 K": [-693, -494, -298, -120], "900 K": [-705, -543, -346, -159]}}, "conductivity_over_relaxation_time_1e18_per_ohm_m_s": {"300 K": [0.029, 0.29, 2.9, 23], "600 K": [0.024, 0.24, 2.4, 21], "900 K": [0.022, 0.21, 2.1, 19]}, "conductivity_over_relaxation_time_by_axis_1e18_per_ohm_m_s": {"best conducting": {"300 K": [0.036, 0.36, 3.6, 32], "600 K": [0.033, 0.32, 3.2, 30], "900 K": [0.032, 0.29, 2.9, 27]}, "second": {"300 K": [0.031, 0.31, 3.0, 25], "600 K": [0.026, 0.26, 2.5, 22], "900 K": [0.022, 0.22, 2.1, 19]}, "third": {"300 K": [0.02, 0.2, 1.9, 13], "600 K": [0.015, 0.15, 1.4, 11], "900 K": [0.012, 0.12, 1.2, 9.9]}}, "undoped_seebeck_coefficient_microvolt_per_K": {"600 K": 516, "900 K": 372}, "undoped_seebeck_coefficient_with_scattering_by_density_of_states_microvolt_per_K": {"600 K": 951, "900 K": 648}, "undoped_seebeck_coefficient_by_axis_microvolt_per_K": {"best conducting": {"600 K": 757, "900 K": 532}, "second": {"600 K": -144, "900 K": -92}, "third": {"600 K": -261, "900 K": -256}}, "undoped_conductivity_over_relaxation_time_1e18_per_ohm_m_s": {"600 K": 0.00014, "900 K": 0.011}, "undoped_conductivity_over_relaxation_time_by_axis_1e18_per_ohm_m_s": {"best conducting": {"600 K": 0.00031, "900 K": 0.025}, "second": {"600 K": 5.9e-05, "900 K": 0.0045}, "third": {"600 K": 4.4e-05, "900 K": 0.0032}}, "undoped_carriers_of_each_sign_per_cm3": {"600 K": 1400000000000000.0, "900 K": 1.2e+17}, "fermi_level_above_the_conduction_band_bottom_eV": {"300 K": [-0.12, -0.06, 0.01, 0.12], "600 K": [-0.3, -0.18, -0.06, 0.1], "900 K": [-0.5, -0.33, -0.14, 0.06]}, "conductivity_mass_in_electron_masses": {"300 K": [0.97, 0.97, 0.98, 1.2], "600 K": [1.2, 1.2, 1.2, 1.3], "900 K": [1.3, 1.3, 1.4, 1.5]}, "seebeck_mass_in_electron_masses": {"300 K": [2.7, 2.7, 2.7, 2.8], "600 K": [2.7, 2.7, 2.7, 2.6], "900 K": [2.6, 2.6, 2.5, 2.5]}, "highest_power_factor_over_relaxation_time_1e10_W_per_m_K2_s": {"300 K": 19, "600 K": 40, "900 K": 54}, "doping_at_that_power_factor_per_cm3": {"300 K": 3e+20, "600 K": 7e+20, "900 K": 9e+20}, "seebeck_coefficient_at_that_power_factor_microvolt_per_K": {"300 K": -142, "600 K": -165, "900 K": -176}, "gap_of_these_bands_eV": 1.17}, "ground_state": {"method": "r²SCAN", "program": "dft", "energy_above_hull_meV_per_atom": 16, "magnetic_order": "none"}, "notes_on_the_results": {"notes": ["The undoped crystal's own electrons and holes change the coefficient by 10 μV/K or more up to 10¹⁸ per cm³ at 900 K, and the second set's often at heavier doping and lower temperature too. Those values hang on the gap, and on giving electrons and holes the same relaxation time. r²SCAN usually makes a gap too narrow. HSE06 gives these bands a gap of 1.69 eV.", "The bands have a gap of 1.17 eV, against a gap of 1.18 eV without spin–orbit coupling.", "Within 0.3 eV of their bottom, the conduction bands have minima at a point near k = (0.32, 0.5, −0.21) (2 valleys, shared by 2 bands). Here k is in the reciprocal axes of the conventional cell. Valleys with a barrier of under 15 meV between them count as one.", "The undoped values hang on the gap, and the coefficient above all on the assumption that electrons and holes have the same relaxation time. At 600 K they hold only for a perfect crystal, since a real one's defects can outnumber so few carriers. At 600 K the coefficient can be tens of μV/K off, since the sums count no state over 18 kT from the Fermi level. At 300 K the gap is too wide for the sums to give them."]}, "run_times": {"this_property": ["r²SCAN+SOC single point with band energies, 4 runs (10 atoms, 50 k-points): from 11 s (bands at 63 k-points) to 30 s (bands at 292 k-points) on 16 vCPUs, summing to 94 s.", "BoltzTraP2, band interpolation and Boltzmann transport (10 atoms, 8 bands, 573 irreducible k-points): 27 s on 4 vCPUs (AMD EPYC).", "BoltzTraP2, band interpolation and search for valleys (10 atoms, 8 bands, 573 irreducible k-points): 17 s on 4 vCPUs (AMD EPYC).", "Together these used 28 vCPU-minutes."]}}